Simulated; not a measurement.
{"formula": "KBiP2S7", "space_group": "P2_1/c", "property": "Bader charges", "method": {"name": "r²SCAN+rVV10, with Bader's analysis of the density", "program": "our DFT code", "known_error": "In our tests on over 100 crystals, our DFT code's and VASP's mean charges of an element differed by 0.01 e in the median, and by about 0.3 e at most, in perchlorates, where our DFT code's match a calculation with all the electrons."}, "notes": ["Sites are numbered by element in the order of the structure's list, and are given only where an element's atoms differ by 0.05 e or more.", "A Bader charge is not an oxidation state: in a salt it's usually smaller, and in an alloy it also counts how the atoms share the space.", "Our own script averages the atoms' charges, and gives any maximum of the density on a bond between two like atoms of a non-metal or metalloid to those atoms.", "The values leave out spin–orbit coupling.", "The remaining notes are on the crystal's structure and ground state.", "Without spin–orbit coupling, the gap in r²SCAN+rVV10 of a compound of Pb, Bi or Po can be far wider than the real one, as it is in PbTe and Bi₂Te₃.", "With spin–orbit coupling a gap in r²SCAN+rVV10 is usually too narrow, so it needn't be nearer the real one than the gap without."], "caution": "The crystal's structure or ground state is in some doubt; see the notes after the results.", "structure": {"cell": {"a": 9.507, "b": 12.283, "c": 9.115, "beta": 90.35}, "sites": [["K", "4e", 0.1151, 0.1911, 0.1267], ["Bi", "4e", 0.3426, 0.639, 0.6204], ["P", "4e", 0.2203, 0.6028, 0.9805], ["P", "4e", 0.319, 0.0372, 0.8008], ["S", "4e", 0.1149, 0.7072, 0.1113], ["S", "4e", 0.1218, 0.5532, 0.7943], ["S", "4e", 0.1651, 0.5295, 0.4263], ["S", "4e", 0.2477, 0.0523, 0.5799], ["S", "4e", 0.3469, 0.1955, 0.8509], ["S", "4e", 0.4067, 0.6728, 0.9293], ["S", "4e", 0.4956, 0.5549, 0.3135]], "relaxed_in": "r²SCAN+rVV10", "starting_structure": "a calculated one from the Materials Project"}, "values": {"mean_charges_e": {"K": 0.85, "Bi": 1.48, "P": 1.6, "S": -0.79}, "charges_of_unlike_sites_e": {"S1": -0.86, "S2": -0.81, "S3": -0.84, "S4": -0.61, "S5": -0.86, "S6": -0.77, "S7": -0.79}, "mean_basin_volumes_Å3": {"K": 21.7, "Bi": 21.0, "P": 10.2, "S": 29.0}}, "ground_state": {"method": "r²SCAN+rVV10", "program": "our DFT code", "energy_above_hull_meV_per_atom": 0, "magnetic_order": "none"}, "notes_on_the_results": {"notes": ["The remaining notes are on the crystal's structure and ground state.", "The ground state's band edges weren't searched for again with spin–orbit coupling, so its gap with that may be too wide."]}, "run_times": {"this_property": ["Our DFT code, r²SCAN+rVV10 single point with Bader charges (44 atoms, 36 k-points): 46 s on 16 vCPUs (AMD EPYC)."]}}